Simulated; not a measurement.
{"formula": "Ba3AgAl", "space_group": "P2_1/m", "property": "electric field gradients and quadrupole couplings", "method": {"name": "r²SCAN", "program": "dft", "known_error": "In our tests on 74 crystals, none a known magnet or with a U, 83 quadrupole couplings lay typically 10% from the measured ones, but small ones can be far off, and in four salts with nearly degenerate d orbitals Fe's Mössbauer splittings were mostly 1.6 to 3 times too large."}, "notes": ["The gradients are for atoms at rest. Vzz is the tensor's principal value of largest size. A coupling is the size of eQVzz/h, for the isotope's tabulated quadrupole moment Q (Stone, IAEA, INDC(NDS)-0833, 2021). A site's number counts its element's sites in the structure's order.", "The gradients are those of the magnetic state, whose order, uneven filling of the orbitals or slight distortion can give a site a gradient or an asymmetry that the structure's symmetry forbids. Where it makes a site's atoms differ, the largest is given. An NQR line leaves out the hyperfine field of that order, which would split it.", "The remaining notes are on the crystal's structure and ground state.", "r²SCAN can give a metal moments that are too large, or that the real one lacks, and can choose the wrong order."], "caution": "Some of these results are doubtful; see the notes after them.", "values": {"sites": {"Ba1": {"Vzz_1e21_V_per_m2": 8.88, "asymmetry": 0.13, "isotope": "137Ba", "quadrupole_coupling_size_MHz": 50.7, "highest_NQR_line_MHz": 25.4}, "Ba2": {"Vzz_1e21_V_per_m2": -5.24, "asymmetry": 0.69, "isotope": "137Ba", "quadrupole_coupling_size_MHz": 29.9, "highest_NQR_line_MHz": 16.1}, "Ba3": {"Vzz_1e21_V_per_m2": 9.4, "asymmetry": 0.93, "isotope": "137Ba", "quadrupole_coupling_size_MHz": 53.6, "highest_NQR_line_MHz": 30.4}, "Ag": {"Vzz_1e21_V_per_m2": 3.66, "asymmetry": 0.6}, "Al": {"Vzz_1e21_V_per_m2": 1.53, "asymmetry": 0.69, "Vzz_axis": "at 62° to its shortest bond (to Al)", "isotope": "27Al", "quadrupole_coupling_size_MHz": 5.43, "highest_NQR_line_MHz": 1.51}}}, "structure": {"cell": {"a": 9.669, "b": 4.655, "c": 9.976, "beta": 110.76}, "sites": [["Ba", "2e", 0.1031, 0.25, 0.2332], ["Ba", "2e", 0.3058, 0.25, 0.9293], ["Ba", "2e", 0.6451, 0.25, 0.4131], ["Ag", "2e", 0.6228, 0.25, 0.7944], ["Al", "2e", 0.0434, 0.25, 0.5654]], "relaxed_in": "r²SCAN", "starting_structure": "a calculated one from the Alexandria database"}, "ground_state": {"method": "r²SCAN", "program": "dft", "energy_above_hull_meV_per_atom": 57, "magnetic_order": "ferromagnetic", "kind_of_order_is_decided_in_this_method": false}, "notes_on_the_results": {"notes": ["By Löwdin's projections, Al's p orbital along the axis of Vzz holds 0.73 electrons, and the two across it 0.80 each on average. These counts move charge from anions to cations, so they compare only between sites with like neighbours, and to about 0.03 electron. In our tests an imbalance of under 0.2 electron followed the gradient poorly.", "At Ba1, Ba2, Ba3 and Ag, a coarser mesh of k-points may change the gradient by up to a quarter, or by 0.04 × 10²¹ V/m² where it is small.", "Where the asymmetry is near 1, Vzz's sign and axis say little.", "The remaining notes are on the crystal's structure and ground state.", "The magnetic order is undecided, since the lowest states are too close to rank with confidence."]}, "run_times": {"this_property": ["r²SCAN single point with electric field gradients, 2 runs (10 atoms, spin-polarised): 5.6 min (432 k-points) and 7.4 min (980 k-points) on 16 vCPUs (Intel Xeon).", "r²SCAN single point (10 atoms, 210 k-points, spin-polarised): 2.2 min on 16 vCPUs (Intel Xeon).", "Together these used 4.0 vCPU-hours."]}}